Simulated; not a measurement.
{"formula": "Ga3Am(BO3)4", "space_group": "C2", "property": "refractive index and optical absorption", "method": {"name": "r²SCAN by independent particles, moved to HSE06's gap, without excitons, local fields, phonons or spin–orbit coupling", "program": "dft", "known_error": "We have no test on magnets, and in our tests on 54 other crystals with direct gaps over 1.2 eV, it missed the refractive index measured below the gap by 3% on average."}, "notes": ["Spin–orbit coupling, which is left out, splits a partly filled f shell, and may change the gap and this spectrum markedly.", "The onsets share the error of HSE06's gap. We have no test on such magnets, and in our tests on four magnetic dioxides of actinides HSE06 missed the measured gap by 0.3 eV on average.", "Coordinates of k are in the reciprocal axes of the conventional cell.", "The remaining notes are on the crystal's structure and ground state.", "Nearly all the compounds of Am from which the hull is built are copies of like elements' compounds, so a missing competing phase is likelier than usual.", "A partly filled 5f shell has several states in r²SCAN, and a calculation can end in one that is up to 0.1 eV per atom above the lowest, with another gap and another ranking of the magnetic orders. An order of the 5f electrons can distort a crystal far more here than it really does: in our tests it strained a cubic one by 3.5%. In our tests against measurement, r²SCAN bound trivalent americium too weakly, by about 0.8 eV for each Am atom, and tetravalent by 0.4. So it can make americium divalent where it really isn't.", "The ground state's moments on americium are the spins alone, without the orbital moments that spin–orbit coupling brings. In trivalent americium, the usual kind, the orbital moment cancels the spin, so americium may really have no moment.", "r²SCAN puts the filled 5f levels of americium too high and the empty ones too low, so the real gap may be much wider than r²SCAN's, as it was by 1.5 to 2 eV in our tests of three dioxides.", "With spin–orbit coupling a gap in r²SCAN is usually too narrow, so it needn't be nearer the real one than the gap without.", "r²SCAN can choose the wrong magnetic order, or give one to a crystal that really has none."], "caution": "Some of these results are doubtful; see the notes after them.", "structure": {"cell": {"a": 7.517, "b": 9.355, "c": 6.083, "beta": 113.99}, "sites": [["Ga", "2a", 0, 0, 0], ["Ga", "4c", 0.219, 0.6647, 0.5391], ["Am", "2a", 0, 0.418, 0], ["B", "2b", 0, 0.3872, 0.5], ["B", "2b", 0, 0.9459, 0.5], ["B", "4c", 0.2188, 0.7188, 0.0546], ["O", "2b", 0, 0.5348, 0.5], ["O", "2b", 0, 0.7981, 0.5], ["O", "4c", 0.0724, 0.0186, 0.3557], ["O", "4c", 0.1013, 0.32, 0.3893], ["O", "4c", 0.1699, 0.6351, 0.2049], ["O", "4c", 0.1967, 0.1585, 0.0885], ["O", "4c", 0.2038, 0.8652, 0.0419]], "relaxed_in": "r²SCAN", "starting_structure": "a guess, made by putting other elements into another crystal's structure, with its cell estimated from like compounds, by learned potentials and a fit to DFT's volumes"}, "values": {"refractive_index_at_long_wavelengths": 1.75, "electronic_permittivity": 3.08, "refractive_index_at_589_nm": 1.77, "refractive_index_at_589_nm_by_polarisation": {"at 57° from a": 1.73, "nearly perpendicular to the ac plane": 1.79, "at 33° from c": 1.79}, "birefringence_at_long_wavelengths": 0.063, "birefringence_at_589_nm": 0.066, "abbe_number": 64, "onset_of_direct_absorption_at_1_per_μm_eV": 3.6, "onset_above_band_gap_eV": 0.06, "onset_of_direct_absorption_at_10_per_μm_eV": 7.66, "direct_absorption_at_589_nm_per_μm": 0, "efficiency_of_an_ideal_solar_cell_0.5_μm_thick_by_direct_absorption_percent": 0.6}, "ground_state": {"method": "r²SCAN", "program": "dft", "energy_above_hull_meV_per_atom": 10, "magnetic_order": "ferromagnetic", "kind_of_order_is_decided_in_this_method": false}, "notes_on_the_results": {"notes": ["Every transition is moved up by 2.77 eV, which makes the least direct gap 3.60 eV, as in HSE06. The band gap in HSE06 is 3.55 eV, and without phonons nothing is absorbed between the two.", "The transition across r²SCAN's least direct gap, at a point near k = (0.64, 0, −0.35), is forbidden or nearly so: its Kane energy 2|p|²/m is under 0.01 eV. No transition at that point up to 3.0 eV higher has a mean Kane energy of 1 eV.", "The polarisations' onsets lie close together: their spread, from where one reaches 1 per μm to where all do, is 0.02 eV.", "Up to 11 eV, the mean ε₂, smoothed by 0.1 eV, has peaks of 0.21 at 3.8 eV and 0.25 at 5.9 eV.", "The shift exceeds the gap that it corrects, so the strength of the absorption near the edge is uncertain. Where that absorption is strong, the index is uncertain too, even at long wavelengths. In a magnet one shift for all transitions is crude, and those within an ion's own shell, which colour many such crystals, are missing. With Am, spin–orbit coupling could lower the edge by anything from almost nothing to about 1.2 eV, and no value from this spectrum is corrected for that. If p, d or f levels of Am form a band edge, spin–orbit coupling mixes them, which can brighten a weak or forbidden transition, though not one that parity forbids. r²SCAN misplaces the f levels of Am, so the transitions from or to them are unreliable.", "The remaining notes are on the crystal's structure and ground state.", "The crystal's relaxation began in space group R32 with 20 atoms in the primitive cell, and didn't keep that symmetry.", "The magnetic order is undecided, since the lowest states are too close to rank with confidence."]}, "run_times": {"this_property": ["HSE06 single point with band energies, 2 runs (20 atoms, 36 k-points, bands at 6 k-points, spin-polarised): 3.7 to 3.9 min each on 16 vCPUs.", "PBEsol+U single point, 2 runs (20 atoms, 18 k-points, spin-polarised): 20 to 29 s each on 4 vCPUs (Intel Xeon).", "PBEsol+U search for the lowest filling of the orbitals (20 atoms, 18 k-points, spin-polarised, light settings): 47 s on 4 vCPUs (Intel Xeon).", "r²SCAN single point with independent-particle optics, 2 runs (20 atoms, 192 k-points, spin-polarised): 1.8 min (1 k-point for the optics, 37 empty bands) and 13 min (61 empty bands, k·p interpolation between the k-points) on 16 vCPUs (Intel Xeon).", "Together these used 6.0 vCPU-hours."]}}